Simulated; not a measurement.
{"formula": "Tl2TeBr6", "space_group": "P4/mnc", "property": "an insulator's gap by self-consistent GW, the same whatever the starting functional", "method": {"name": "QSGW, starting from the crystal as relaxed in r²SCAN+rVV10", "program": "VASP 6.6.1; our DFT code", "as_run": ["QSGW, by VASP on top of our DFT code's G₀W₀, on the structure that r²SCAN+rVV10 relaxed in our DFT code, without spin–orbit coupling or phonons. Starting from HSE06, the levels and orbitals are iterated in both G and the screening."], "by_quantity": ["band gap, least direct gap: QSGW"], "in_general": "Quasiparticle self-consistent GW iterates the levels and orbitals until they reproduce themselves, so it doesn't depend on the starting functional. Its screening lacks the attraction between electrons and holes and is too weak, so its gaps were 0.55 eV wider than measured ones on average over 154 crystals (Großmann and colleagues, 2025). Spin–orbit coupling and phonons, which both narrow gaps, are left out. Our DFT code calculates the first step and VASP the further cycles. Our own scripts extrapolate the first step in plane waves and k-points, add the cycles' change, corrected for their coarse mesh, and interpolate onto denser bands."}, "notes": ["QSGW, by VASP on top of our DFT code's G₀W₀, on the structure that r²SCAN+rVV10 relaxed in our DFT code, without spin–orbit coupling or phonons. Starting from HSE06, the levels and orbitals are iterated in both G and the screening."], "values": {"band_gap_by_QSGW_in_eV": 3.7, "least_direct_gap_by_QSGW_in_eV": 3.93}, "structure": {"cell": {"a": 7.28, "c": 10.987}, "sites": [["Tl", "4d", 0, 0.5, 0.25], ["Te", "2a", 0, 0, 0], ["Br", "4e", 0, 0, 0.2476], ["Br", "8h", 0.2052, 0.3097, 0]], "relaxed_in": "r²SCAN+rVV10", "starting_structure": "a measured one from the Crystallography Open Database"}, "notes_on_the_results": {"notes": ["Band gap by QSGW: 3.70 eV, indirect, from M to R. The least direct gap is 3.93 eV, at R.", "Between the two edge states HSE06 gives a gap of 2.64 eV, one step of GW from it gives 3.39 and QSGW gives 3.70.", "Spin–orbit coupling narrows r²SCAN's gap by 0.17 eV, which isn't included."], "on_the_method": {"caveats": ["The numerical error is about ±0.13 eV, its largest part from interpolating between the mesh's k-points."], "uncertainty_of_the_calculation": {"band gap": "0.13 eV"}}}, "run_times": {"this_calculation": ["Our DFT code, G₀W₀@HSE06 quasiparticle energies with their ground state (18 atoms, 4 k-points, 1,406 bands, 100 eV screening cutoff): 4.8 min on 4 vCPUs (Intel Xeon).", "Our DFT code, G₀W₀@HSE06 quasiparticle energies with their ground state (18 atoms, 8 k-points, 1,406 bands, 100 eV screening cutoff): 68 s on 16 vCPUs (Intel Xeon).", "Our DFT code, G₀W₀@r²SCAN quasiparticle energies with their ground state, 2 runs (18 atoms, 2 k-points): 94 s (1,406 bands, 100 eV screening cutoff) and 3.4 min (1,583 bands, 105 eV screening cutoff) on 4 vCPUs (Intel Xeon).", "Our DFT code, G₀W₀@r²SCAN quasiparticle energies with their ground state (18 atoms, 2 k-points, 2,962 bands, 165 eV screening cutoff): 68 s on 16 vCPUs (Intel Xeon).", "Our DFT code, G₀W₀@r²SCAN quasiparticle energies with their ground state (18 atoms, 2 k-points, 5,703 bands, 260 eV screening cutoff): 2.9 min on 60 vCPUs (AMD EPYC).", "Our DFT code, r²SCAN+rVV10 single point with band energies (18 atoms, 36 k-points, bands at 1 k-point): 25 s on 4 vCPUs (Intel Xeon).", "Our DFT code, r²SCAN single point, 2 runs (18 atoms): 21 s (64 k-points) and 40 s (36 k-points) on 4 vCPUs (Intel Xeon).", "Our DFT code, r²SCAN single point with band energies, 2 runs (18 atoms, 36 k-points): 9 s (bands at 20 k-points) and 16 s (bands at 29 k-points) on 16 vCPUs.", "Our DFT code, r²SCAN single point with band energies, 3 runs (18 atoms, 36 k-points, bands at 10 k-points): 17 to 19 s each on 4 vCPUs (Intel Xeon), summing to 54 s.", "Our DFT code, r²SCAN+SOC single point with band energies (18 atoms, 36 k-points, with a search for the band edges over many further k-points): 23 s on 16 vCPUs (Intel Xeon)."]}}